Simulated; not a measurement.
{"formula": "AuGeSi", "space_group": "Pmm2", "property": "plasma frequency and Fermi velocity", "method": {"name": "r²SCAN", "program": "The DFT code and BoltzTraP2 26.3.1", "known_error": "In our tests on 28 metals, its plasma frequencies missed the measured ones by 13% in the median and were mostly too high, most of all in the magnets Fe and FeSn, at 1.7 and 2.6 times the measured."}, "notes": ["BoltzTraP2 interpolated the bands from 255 irreducible k-points. The sums over the Fermi surface are at 300 K, without spin–orbit coupling. The plasma frequency is Drude's, unscreened. All electrons are taken to have one mean free path λ, which isn't calculated. Correlations that make electrons heavier are left out."], "values": {"plasma_frequency_eV": 3.97, "rms_fermi_velocity_1e5_m_per_s": 9.12, "resistivity_times_mean_free_path_1e-16_ohm_m2": 28.8, "lowest_plasma_frequency_eV": 1.25, "highest_plasma_frequency_eV": 6.12, "resistivity_times_mean_free_path_along_best_axis_1e-16_ohm_m2": 12.3, "resistivity_times_mean_free_path_along_worst_axis_1e-16_ohm_m2": 249}, "structure": {"cell": {"a": 3.94, "b": 3.904, "c": 8.822}, "sites": [["Au", "1a", 0, 0, 0], ["Au", "1c", 0.5, 0, 0.2099], ["Ge", "1a", 0, 0, 0.3785], ["Ge", "1b", 0, 0.5, 0.542], ["Si", "1c", 0.5, 0, 0.8495], ["Si", "1d", 0.5, 0.5, 0.6996]], "relaxed_in": "r²SCAN", "starting_structure": "a calculated one from the Alexandria database"}, "ground_state": {"method": "r²SCAN", "program": "dft", "energy_above_hull_meV_per_atom": 84, "magnetic_order": "none"}, "notes_on_the_results": {"notes": ["The plasma frequency is 6.12 eV along a, 2.88 along c and 1.25 along b, with a root mean square of 3.97. On their own k-mesh, these sums have 0.16 states per eV and atom at the Fermi level.", "The resistivity times λ is 12.3 × 10⁻¹⁶ Ω m² along a, 53.0 along c and 249 along b, with a harmonic mean of 28.8."]}, "run_times": {"this_property": ["r²SCAN single point with band energies (6 atoms, 294 k-points, bands at 115 k-points): 21 s on 4 vCPUs (Intel Xeon).", "r²SCAN single point with band energies, 2 runs (6 atoms, 294 k-points): 5 s (bands at 255 k-points) and 6 s (bands at 320 k-points) on 16 vCPUs (AMD EPYC).", "BoltzTraP2, band interpolation and Boltzmann transport, 2 runs (6 atoms, 3 bands): 4 s (255 irreducible k-points) and 6 s (115 irreducible k-points) on 4 vCPUs (AMD EPYC).", "Together these used 5.0 vCPU-minutes."]}}